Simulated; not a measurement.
{"formula": "AgPd2Se4", "space_group": "Fd-3m", "property": "plasma frequency and Fermi velocity", "method": {"name": "r²SCAN", "program": "The DFT code and BoltzTraP2 26.3.1", "known_error": "In our tests on 28 metals, its plasma frequencies missed the measured ones by 13% in the median and were mostly too high, most of all in the magnets Fe and FeSn, at 1.7 and 2.6 times the measured."}, "notes": ["BoltzTraP2 interpolated the bands from 72 irreducible k-points. The sums over the Fermi surface are at 300 K, without spin–orbit coupling. The plasma frequency is Drude's, unscreened. All electrons are taken to have one mean free path λ, which isn't calculated. Correlations that make electrons heavier are left out."], "values": {"plasma_frequency_eV": 2.59, "rms_fermi_velocity_1e5_m_per_s": 3.15, "resistivity_times_mean_free_path_1e-16_ohm_m2": 25.3}, "structure": {"origin_choice": 2, "cell": {"a": 10.755}, "sites": [["Ag", "8a", 0.125, 0.125, 0.125], ["Pd", "16d", 0.5, 0.5, 0.5], ["Se", "32e", 0.2646, 0.2646, 0.2646]], "relaxed_in": "r²SCAN", "starting_structure": "a calculated one from the Alexandria database"}, "ground_state": {"method": "r²SCAN", "program": "dft", "energy_above_hull_meV_per_atom": 27, "magnetic_order": "none"}, "notes_on_the_results": {"notes": ["On their own k-mesh, these sums have 0.58 states per eV and atom at the Fermi level."]}, "run_times": {"this_property": ["r²SCAN single point with band energies, 2 runs (14 atoms, 5×5×5 k-mesh): 12 s (bands at 16 k-points) and 17 s (bands at 35 k-points) on 4 vCPUs (AMD EPYC).", "r²SCAN single point with band energies, 3 runs (14 atoms, 5×5×5 k-mesh): from 12 s (bands at 72 k-points) to 32 s (bands at 320 k-points) on 16 vCPUs (AMD EPYC), summing to 72 s.", "BoltzTraP2, band interpolation and Boltzmann transport, 3 runs (14 atoms): from 3 s (9 bands, 72 irreducible k-points) to 5 s (8 bands, 16 irreducible k-points) on 4 vCPUs (Intel Xeon), summing to 12 s.", "Together these used 22 vCPU-minutes."]}}